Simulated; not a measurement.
{"formula": "Li3CrF6", "space_group": "Pna2_1", "property": "dielectric response", "method": {"name": "r²SCAN+U (U = 1 eV on Cr) finite displacements for the vibrations and the Born charges, by forces and Berry phases, and HSE06 perturbation theory for the electronic permittivity, at 0 K, in its magnetic order", "program": "dft", "known_error": "In our tests of this method on magnetic insulators in which HSE06 gave a value, most of them with a U, the electronic permittivity was typically 5% from the measured one (12 crystals, whose mean errors reached 10%), and the static one typically 7% (15, many measured at room temperature, whose mean errors reached 21%)."}, "notes": ["Perturbation theory here doesn't take r²SCAN with spin, so the electronic permittivity is HSE06's, on the same structure.", "The indices and the reflectance, at normal incidence, hold well below the gap and above the vibrations, and the polarisability is by Clausius and Mossotti's relation. A single permittivity is a mean over directions, and the single index and the reflectance follow from the mean electronic permittivity. The principal indices are listed lowest first, and the birefringence is their spread.", "Tensors have x along a and y in the plane of a and b, and a Born tensor is that of the atom at its site's listed position, with a row for each direction of the field. An element's sites are numbered in the structure's order.", "The listed frequencies are harmonic, at Γ and transverse, with each degenerate set given once. Stability away from Γ wasn't calculated.", "The static permittivity is for a cell that keeps its shape, so it leaves out any part from a piezoelectric strain.", "The remaining notes are on the crystal's structure and ground state.", "In our tests on five chlorides and bromides, the gap in r²SCAN with a U was up to 1.5 eV too narrow. We have tested no fluoride, whose gap may be several eV too narrow.", "r²SCAN+U can choose the wrong magnetic order, or give one to a crystal that really has none."], "caution": "The crystal's structure or ground state is in some doubt; see the notes after the results.", "structure": {"cell": {"a": 9.502, "b": 8.375, "c": 4.971}, "sites": [["Li", "4a", 0.1018, 0.0522, 0], ["Li", "4a", 0.1257, 0.6399, 0.4914], ["Li", "4a", 0.1489, 0.4492, 0.9971], ["Cr", "4a", 0.1286, 0.2606, 0.4977], ["F", "4a", 0.01, 0.4166, 0.6735], ["F", "4a", 0.0221, 0.256, 0.1716], ["F", "4a", 0.0229, 0.0923, 0.6529], ["F", "4a", 0.2299, 0.4398, 0.3516], ["F", "4a", 0.2395, 0.2666, 0.817], ["F", "4a", 0.249, 0.1111, 0.317]], "relaxed_in": "r²SCAN+U (U = 1 eV on Cr)", "starting_structure": "a calculated one from the Materials Cloud three-dimensional crystals database, as copied in the data set Massive Atomic Diversity"}, "values": {"static_permittivity": 7.03, "electronic_permittivity": 2.14, "ionic_permittivity": 4.89, "refractive_index": 1.46, "principal_refractive_indices": [1.445, 1.469, 1.476], "birefringence": 0.03, "reflectance_below_the_gap": 0.035, "electronic_polarisability_Å3_per_formula_unit": 6.51, "static_permittivity_tensor": [[6.65, 0, 0], [0, 7.36, 0], [0, 0, 7.07]], "electronic_permittivity_tensor": [[2.09, 0, 0], [0, 2.16, 0], [0, 0, 2.18]], "born_charges_e": [{"site": "Li1", "mean": 1.1, "tensor": [[1.04, 0.04, -0.09], [0, 1.15, -0.03], [0.03, 0.03, 1.1]]}, {"site": "Li2", "mean": 1.13, "tensor": [[1.18, 0.02, 0.06], [0, 1.05, 0.02], [-0.05, -0.01, 1.15]]}, {"site": "Li3", "mean": 1.08, "tensor": [[0.98, 0.03, -0.1], [0, 1.11, -0.02], [0, 0.02, 1.14]]}, {"site": "Cr", "mean": 2.97, "tensor": [[2.74, -0.02, 0.02], [-0.03, 3.03, 0], [-0.02, 0.03, 3.13]]}, {"site": "F1", "mean": -1.06, "tensor": [[-1.06, 0.35, 0.19], [0.36, -1.13, -0.23], [0.22, -0.23, -0.99]]}, {"site": "F2", "mean": -1.05, "tensor": [[-0.96, 0.06, -0.37], [0.04, -0.79, 0.02], [-0.38, 0.03, -1.39]]}, {"site": "F3", "mean": -1.03, "tensor": [[-0.96, -0.41, 0.09], [-0.4, -1.24, 0.26], [0.12, 0.27, -0.9]]}, {"site": "F4", "mean": -1.04, "tensor": [[-0.93, -0.35, 0.06], [-0.33, -1.3, 0.21], [0.1, 0.24, -0.89]]}, {"site": "F5", "mean": -1.04, "tensor": [[-0.97, 0.08, -0.38], [0.08, -0.79, 0.01], [-0.38, 0.03, -1.36]]}, {"site": "F6", "mean": -1.05, "tensor": [[-1.06, 0.41, 0.22], [0.41, -1.09, -0.27], [0.23, -0.26, -0.99]]}], "infrared_active_frequencies_cm-1": [76, 83, 94, 100, 105, 116, 131, 135, 140, 154, 165, 170, 181, 182, 197, 197, 204, 213, 214, 216, 221, 222, 226, 239, 242, 248, 254, 258, 260, 264, 265, 266, 267, 272, 280, 281, 289, 289, 296, 300, 303, 307, 308, 314, 319, 325, 332, 333, 338, 339, 348, 369, 369, 373, 374, 375, 390, 400, 403, 413, 421, 422, 431, 432, 440, 442, 454, 458, 459, 462, 482, 483, 492, 501, 509, 510, 524, 531, 535, 546, 553, 558, 567, 572, 575, 597, 641], "permittivity_that_each_adds": [0.04, 0.1, 0.03, 0.04, 0.1, 0.1, 0.05, 0.01, 0.0, 0.0, 0.02, 0.14, 0.0, 0.0, 0.1, 0.15, 0.01, 0.04, 0.0, 0.06, 0.01, 0.04, 0.2, 0.01, 0.15, 0.18, 0.02, 0.0, 0.36, 0.0, 0.1, 0.02, 0.0, 0.0, 0.05, 0.01, 0.25, 0.07, 0.09, 0.07, 0.04, 0.07, 0.0, 0.07, 0.04, 0.1, 0.06, 0.04, 0.02, 0.13, 0.07, 0.08, 0.01, 0.18, 0.07, 0.0, 0.14, 0.01, 0.03, 0.03, 0.03, 0.03, 0.06, 0.12, 0.08, 0.01, 0.0, 0.0, 0.0, 0.0, 0.0, 0.02, 0.01, 0.02, 0.0, 0.22, 0.25, 0.18, 0.0, 0.0, 0.0, 0.01, 0.0, 0.0, 0.01, 0.0, 0.0], "other_optical_frequencies_cm-1": [89, 117, 129, 165, 174, 181, 195, 200, 237, 240, 245, 254, 260, 273, 299, 309, 328, 349, 369, 374, 382, 421, 443, 464, 473, 493, 540, 573, 615, 637], "highest_polar_longitudinal_frequency_cm-1": 680}, "ground_state": {"method": "r²SCAN+U", "program": "dft", "energy_above_hull_meV_per_atom": 0, "magnetic_order": "antiferromagnetic", "kind_of_order_is_decided_in_this_method": false}, "notes_on_the_results": {"notes": ["Of the 4.89 that the ions add to the mean permittivity, 0.36 comes from the vibration at 260 cm⁻¹ (kinetic energy 68% F and 26% Li). The lowest vibration that adds 0.1 or more is at 83 cm⁻¹ (85% F and 11% Cr), and adds 0.10. The polar vibrations' mean frequency, weighted by what each adds and taken over inverse squares, is 225 cm⁻¹. That leaves out those under 83 cm⁻¹, which together add only 0.04.", "The lowest optical vibration's kinetic energy is 74% F and 21% Cr, and the highest one's 46% F, 36% Li and 18% Cr.", "For comparison, the crystal was relaxed again and calculated wholly in PBEsol, with a U of 2.8 eV on Cr. Its volume there is 1.3% larger. Its gap on the k-mesh is then 3.81 eV. That gives a mean electronic permittivity of 2.31 and a static one of 7.72, with the lowest vibration at 72 cm⁻¹. That relaxation, and any run in PBEsol with phonons or Berry phases, count in this record's times, but not in its values.", "The remaining notes are on the crystal's structure and ground state.", "The magnetic order is undecided, since the lowest states are too close to rank with confidence."]}, "run_times": {"this_property": ["r²SCAN+U finite-difference Γ-point phonons with their ground state (40 atoms, 24 k-points, spin-polarised): 13 min on 16 vCPUs (AMD EPYC).", "r²SCAN+U single point with Berry-phase polarisation, 61 runs (40 atoms, 45 k-points, spin-polarised): 19 to 79 s each on 16 vCPUs, summing to 35 min.", "HSE06 single point (40 atoms, 12 k-points, spin-polarised): 85 s on 16 vCPUs (Intel Xeon).", "HSE06 DFPT permittivity and Born charges with their ground state (40 atoms, 12 k-points, further k-points of its own for the field's response, spin-polarised): 12 min on 32 vCPUs (Intel Xeon).", "PBEsol+U single point (40 atoms, 24 k-points, spin-polarised): 23 s on 4 vCPUs (AMD EPYC).", "PBEsol+U single point (40 atoms, 108 k-points, spin-polarised): 37 s on 16 vCPUs (Intel Xeon).", "PBEsol+U relaxation (40 atoms, 24 k-points, spin-polarised, 5 steps): 55 s on 16 vCPUs (AMD EPYC).", "PBEsol+U single point with band energies, 2 runs (40 atoms, 108 k-points, spin-polarised): 43 s (bands at 10 k-points) and 46 s (bands at 71 k-points) on 16 vCPUs.", "PBEsol+U DFPT Γ-point phonons, permittivity and Born charges with their ground state (40 atoms, 24 k-points, further k-points of its own for the field's response, spin-polarised): 5.7 min on 16 vCPUs (Intel Xeon).", "Together these used 22 vCPU-hours."]}}